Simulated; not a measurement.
{"formula": "CoIr2", "space_group": "Pnma", "property": "orbital make-up of the electronic states", "method": {"name": "r²SCAN, with Löwdin's projections of the states", "program": "our DFT code", "known_error": "In our tests on 61 crystals, our DFT code and VASP agreed within 0.05 eV on a centre and 1 point on a share nine times in ten, but another choice of orbitals often changes a share by 10 to 60% of itself, and typically moves a centre by 0.1 eV, or by 0.3 for an early metal's d and 0.7 for a metal's p."}, "notes": ["Our DFT code projects the states on free atoms' orbitals, made orthogonal by Löwdin's method, and our own script averages over energy, so counts and shares are approximate.", "A shell's centre is the mean energy of the middle 80% of its filled states, over all its element's atoms, and its marks are the means around their 10% and 90% points. Its count includes its share of the bonds, so a formally empty shell has one too.", "Energies are from the Fermi level, and states are counted down to −12 eV. A shell may have gaps between its marks, so its centre is a mean and needn't be a level. Weight in a distant band can pull a mark far out, and the centre too.", "Densities of states are of both spins, and are converged to about 5%, except beside narrow peaks and in dips. Those at the Fermi level are averaged over about 0.1 eV, so beside a steep edge they take in its tail.", "The rest of the states lies in shells that aren't named, such as most elements' outer s, or in no orbital, as between the atoms. Most metals' empty p shells aren't projected on, so their neighbours' counts and shares take in part of that weight.", "These states are calculated without spin–orbit coupling, which would split Ir 5d.", "The remaining notes are on the crystal's structure and ground state.", "r²SCAN puts the magnetic metals Cr, Fe and Co too low in energy beside many of their compounds, so one that has been made can seem unstable, most of all where that element is among its competing phases.", "r²SCAN can give a metal moments that are too large, or that the real one lacks, and can choose the wrong order."], "caution": "The crystal's structure or ground state is in some doubt; see the notes after the results.", "structure": {"cell": {"a": 5.308, "b": 3.771, "c": 7.939}, "sites": [["Co", "4c", 0.1257, 0.25, 0.0856], ["Ir", "4c", 0.1197, 0.25, 0.7507], ["Ir", "4c", 0.1341, 0.25, 0.4193]], "relaxed_in": "r²SCAN", "starting_structure": "a calculated one from the Alexandria database"}, "values": {"filled_shells": {"Co 3d": {"electrons_per_atom": 7.7, "centre_eV": -2.66, "lower_mark_eV": -5.2, "upper_mark_eV": -0.6}, "Ir 5d": {"electrons_per_atom": 7.9, "centre_eV": -3.77, "lower_mark_eV": -6.5, "upper_mark_eV": -0.8}}, "states_at_the_fermi_level_per_eV_per_atom": 1.01, "mean_states_per_eV_per_atom_in_ranges_from_the_fermi_level": {"−1.5 to 0 eV": 1.17, "−0.3 to 0 eV": 1.06, "0 to 0.3 eV": 0.98, "0 to 1.5 eV": 1.05}, "shares_at_the_fermi_level_percent": {"Ir 5d": 57, "Co 3d": 36, "the rest": 7}, "states_at_the_fermi_level_per_eV_per_atom_of_its_element": {"Co 3d": 1.08, "Ir 5d": 0.87}}, "ground_state": {"method": "r²SCAN", "program": "our DFT code", "energy_above_hull_meV_per_atom": 53, "magnetic_order": "antiferromagnetic"}, "notes_on_the_results": {"notes": ["Within 1.5 eV of the Fermi level the density of states, per eV and atom and averaged over about 0.1 eV, is highest (1.37) at +1.05 eV. Within 1.5 eV of the Fermi level it is lowest (0.63) at the upper end of that range.", "The remaining notes are on the crystal's structure and ground state.", "Another structure of this formula, one from Alexandria in space group Immm, lies 6 meV per atom below the crystal.", "In its magnetic order, a distortion shifts atoms by up to 0.03 Å, which is averaged out in the structure that is given."]}, "run_times": {"this_property": ["Our DFT code, r²SCAN single point with density of states (24 atoms, 160 k-points, 1,088-point k-mesh for the density of states, spin-polarised): 4.2 min on 16 vCPUs (Intel Xeon)."]}}